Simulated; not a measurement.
{"formula": "C2H3O7PU", "space_group": "P2_1/c", "property": "spin–orbit splittings at the band edges", "method": {"name": "r²SCAN with spin–orbit coupling", "program": "dft", "known_error": "In our tests on 11 semiconductors with no atom heavier than tellurium, r²SCAN's split-off energies were typically 5% under the measured ones (in Carrier and Wei, arXiv:cond-mat/0403409), while its gaps are usually too narrow, and its spin splittings have had only one test against measurement (Sakano et al., arXiv:1205.3005)."}, "notes": ["The bands, and so the gap, were made self-consistent with spin–orbit coupling, with no atom moved.", "The crystal has an inversion, which with time reversal keeps every level twofold, so no band's spins are split.", "Coordinates of k are in the reciprocal axes of the conventional cell.", "The remaining notes are on the crystal's structure and ground state.", "Where empty 5f levels set the gap, that in r²SCAN+rVV10 can be far narrower than a hybrid functional's, and we haven't tested it against measurement.", "With spin–orbit coupling a gap in r²SCAN+rVV10 is usually too narrow, so it needn't be nearer the real one than the gap without."], "caution": "The crystal's structure or ground state is in some doubt; see the notes after the results.", "values": {"r²SCAN_gap_without_the_coupling_eV": 2.44, "r²SCAN_gap_with_the_coupling_eV": 2.26, "valence_top_at": "zone-boundary point k = (0.5, 0.5, −0.5)", "conduction_bottom_at": "near k = (0.08, 0, −0.42)", "valence_spin_splitting_meV": 0, "valence_spin_splitting_coefficient_α_eV_Å": 0, "conduction_spin_splitting_meV": 0, "conduction_spin_splitting_coefficient_α_eV_Å": 0}, "structure": {"cell": {"a": 6.679, "b": 7.118, "c": 13.97, "beta": 103.78}, "sites": [["U", "4e", 0.1452, 0.1681, 0.2375], ["H", "4e", 0.1077, 0.6228, 0.0441], ["H", "4e", 0.3433, 0.4967, 0.0683], ["H", "4e", 0.5007, 0.6293, 0.4422], ["C", "4e", 0.2717, 0.6294, 0.0812], ["C", "4e", 0.3658, 0.7084, 0.539], ["P", "4e", 0.2924, 0.6674, 0.2105], ["O", "4e", 0.0535, 0.2036, 0.1092], ["O", "4e", 0.1552, 0.6651, 0.7247], ["O", "4e", 0.1877, 0.5017, 0.2508], ["O", "4e", 0.2258, 0.1392, 0.3668], ["O", "4e", 0.379, 0.5533, 0.5787], ["O", "4e", 0.4301, 0.7547, 0.9599], ["O", "4e", 0.4846, 0.1957, 0.2362]], "relaxed_in": "r²SCAN+rVV10", "starting_structure": "a measured one from the Crystallography Open Database"}, "ground_state": {"method": "r²SCAN+rVV10", "program": "dft", "energy_above_hull_meV_per_atom": 128, "magnetic_order": "none"}, "notes_on_the_results": {"notes": ["Without the coupling, neither edge is a threefold level that lies clear of the other bands, so no split-off energy is given.", "The remaining notes are on the crystal's structure and ground state.", "The ground state's band edges weren't searched for again with spin–orbit coupling, so its gap with that may be too wide."]}, "run_times": {"this_property": ["r²SCAN single point, 2 runs (56 atoms): 10 s (16 k-points) and 28 s (72 k-points) on 16 vCPUs (AMD EPYC).", "r²SCAN single point with band energies, 2 runs (56 atoms, 16 k-points): 17 s (bands at 21 k-points) and 34 s (bands at 67 k-points) on 16 vCPUs (AMD EPYC).", "r²SCAN+SOC single point with band energies (56 atoms, 16 k-points, with a search for the band edges over many further k-points): 75 s on 16 vCPUs (AMD EPYC).", "Together these used 44 vCPU-minutes."]}}